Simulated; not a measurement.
{"formula": "KZnAuSe2", "space_group": "Cmme", "property": "refractive index and optical absorption", "method": {"name": "r²SCAN+rVV10 by independent particles, moved to HSE06's gap, without excitons, local fields, phonons or spin–orbit coupling", "program": "dft", "known_error": "In our tests on 54 crystals with direct gaps over 1.2 eV, it missed the refractive index measured below the gap by 3% on average, while Abbe numbers were about a quarter too high, and absorption near the edge was often only half the measured."}, "notes": ["If p, d or f levels of Au form a band edge, spin–orbit coupling mixes them, which can brighten a weak or forbidden transition, though not one that parity forbids, and can shrink the spread between polarisations.", "The onsets share the error of HSE06's gap. In our tests on 150 semiconductors to which it gave 1 to 4 eV, HSE06 missed the measured gap by 0.3 eV on average, and was up to about 1 eV too narrow in ionic ones.", "The remaining notes are on the crystal's structure and ground state.", "The gap in r²SCAN+rVV10 is typically 20 to 30% too narrow, by our tests."], "caution": "Some of these results are doubtful; see the notes after them.", "values": {"refractive_index_at_long_wavelengths": 2.44, "electronic_permittivity": 5.94, "refractive_index_at_589_nm": 2.64, "refractive_index_at_589_nm_by_polarisation": {"along a": 2.78, "along b": 2.48, "along c": 2.67}, "birefringence_at_long_wavelengths": 0.164, "birefringence_at_589_nm": 0.299, "abbe_number": null, "onset_of_direct_absorption_at_1_per_μm_eV": 2.6, "onset_above_band_gap_eV": 0.46, "onset_of_direct_absorption_at_10_per_μm_eV": 2.88, "direct_absorption_at_589_nm_per_μm": 0, "efficiency_of_an_ideal_solar_cell_0.5_μm_thick_by_direct_absorption_percent": 9.9}, "structure": {"cell": {"a": 6.025, "b": 13.279, "c": 6.503}, "sites": [["K", "4g", 0, 0.25, 0.2579], ["Zn", "4a", 0.25, 0, 0], ["Au", "4d", 0, 0, 0.5], ["Se", "8m", 0, 0.1115, 0.7978]], "relaxed_in": "r²SCAN+rVV10", "starting_structure": "a calculated one, made by putting other elements into a structure from the Materials Project or the Crystallography Open Database and relaxing it with the learned potential PET-OMat"}, "ground_state": {"method": "r²SCAN+rVV10", "program": "dft", "energy_above_hull_meV_per_atom": 30, "magnetic_order": "none"}, "notes_on_the_results": {"notes": ["Every transition is moved up by 0.52 eV, which makes the least direct gap 2.14 eV, as in HSE06. That is also its band gap.", "The transition across r²SCAN+rVV10's least direct gap, at Γ, is forbidden or nearly so: its Kane energy 2|p|²/m is under 0.01 eV. The first transition at that point whose mean Kane energy is 1 eV or more lies 0.68 eV higher.", "Direct absorption that is under 1 per μm, but can still matter in a thick piece, begins at the least direct gap of 2.14 eV.", "Some polarisation reaches 1 per μm at 2.47 eV, and at 2.79 eV all of them do, a spread of 0.32 eV. By axis, it is first reached at 2.64 eV along a, 2.79 eV along b and 2.47 eV along c.", "Up to 9 eV, the mean ε₂, smoothed by 0.1 eV, has a peak of 9.2 at 5.9 eV.", "The mean index rises by 0.2468 from 656 to 486 nm, for an Abbe number of 6.7, which doesn't count, since the crystal absorbs at or near those wavelengths.", "Sunlight (AM1.5G) offers 11.7 mA/cm² above the band gap of 2.14 eV, of which a film 500 nm thick on a mirror, with no reflection at its front, absorbs 5.9. With only the radiative loss of a perfect absorber with that gap, a film's efficiency would be 9.9%.", "Spin–orbit coupling, which is left out, narrows the least direct gap by 0.07 eV, and may move the onsets by as much. The absorption at 589 nm could then be much stronger."]}, "run_times": {"this_property": ["HSE06 single point with band energies (10 atoms, 36 k-points, bands at 1 k-point): 16 s on 16 vCPUs (Intel Xeon).", "r²SCAN+rVV10 single point with independent-particle optics (10 atoms, 96 k-points, 48-point k-mesh for the optics, 120 bands, k·p interpolation between the k-points): 38 s on 4 vCPUs (AMD EPYC).", "r²SCAN+rVV10 single point with independent-particle optics (10 atoms, 96 k-points, 1 k-point for the optics, 19 empty bands): 21 s on 4 vCPUs (AMD EPYC).", "Together these used 8.2 vCPU-minutes."]}}